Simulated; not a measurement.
{"formula": "Li2IrO3", "space_group": "C2/m", "property": "the elastic constants, and the bulk, shear and Young's moduli", "method": {"name": "small strains, starting from the crystal as relaxed in optB86b-vdW", "program": "VASP 6.6.1", "run_in": "optB86b-vdW", "as_run": ["VASP strained the relaxed crystal, in optB86b-vdW."], "in_general": "The cell is strained slightly along each independent direction, its atoms are relaxed, and the elastic constants are read from the stresses, in the ground state's own method and magnetic order. The moduli are Hill's means for a dense polycrystal at 0 K. They say how a perfect crystal gives at first, and nothing of when it yields or breaks. Our DFT code, VASP or ABINIT gives the forces and stresses, and our own scripts fit the constants to them. Outside our DFT code they also relax the atoms, and they correct VASP's stress for its cutoff.", "caveats": ["The ground state's runs didn't search the filling of the open d or f shell, so a state of lower energy, perhaps with a gap, may have been missed."]}, "notes": ["VASP strained the relaxed crystal, in optB86b-vdW."], "caution": "Some of these results are doubtful; see the notes after them.", "structure": {"cell": {"a": 5.046, "b": 8.943, "c": 5.113, "beta": 109}, "sites": [["Li", "2a", 0, 0, 0], ["Li", "2d", 0, 0.5, 0.5], ["Li", "4g", 0, 0.3403, 0], ["Ir", "4h", 0, 0.1689, 0.5], ["O", "4i", 0.2321, 0, 0.7323], ["O", "8j", 0.2494, 0.1699, 0.2589]], "relaxed_in": "optB86b-vdW", "starting_structure": "a calculated one from the Open Quantum Materials Database"}, "values": {"bulk_modulus_in_GPa": null, "shear_modulus_in_GPa": null, "Young's_modulus_in_GPa": null}, "notes_on_the_results": {"notes": ["Stiffness: a strain of about 2% moves atoms by up to 0.14 Å, which gains up to 13 meV per atom, so the crystal is unstable or nearly so, and there are no reliable elastic constants.", "A linear fit to the stresses all the same gives, in GPa, C₁₁ = 139, C₁₂ = 47.2, C₁₃ = 65.8, C₂₂ = 198, C₂₃ = 69.6, C₃₃ = 189, C₄₄ = 48.6, C₅₅ = 50.3, C₆₆ = −117, C₁₅ = 4.5, C₂₅ = −0.4, C₃₅ = 0.7, C₄₆ = −52.3 (atoms relaxed under strains of about 2%, x along a and y in the plane of a and b). By those the crystal would be mechanically unstable. These numbers may be far off, and don't count as results."]}, "run_times": {"this_calculation": ["The learned potential PET-OMat, finite-difference Hessian to precondition DFT's relaxation, 12 runs (12 atoms): 10 to 14 s each on 4 vCPUs, summing to 2.5 min.", "VASP, optB86b-vdW relaxation in a fixed cell for the elastic constants, 12 runs (12 atoms, 1,584 k-points, spin-polarised): from 23 min (3 steps) to 4.8 h (10 steps) on 16 vCPUs, summing to 30 h.", "VASP, optB86b-vdW single point for the elastic constants (12 atoms, 1,584 k-points, spin-polarised): 17 min on 16 vCPUs (AMD EPYC).", "Together these used 480 vCPU-hours."]}}